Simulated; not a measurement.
{"material": "a (110) superlattice of rutile TiO₂ and GeO₂, with 3 and 1 planes of cations in turn, stress-free", "wanted": "its energy against competing phases", "series": ["a (110) superlattice of rutile TiO₂ and another oxide, with 3 and 1 planes of cations in turn, stress-free: that oxide changes", "a (110) superlattice of rutile TiO₂ and GeO₂, stress-free: the number of planes of each changes", "a (hkl) superlattice of rutile TiO₂ and GeO₂, with 3 and 1 planes of cations in turn, stress-free: the layers' plane changes"], "method": "Plane-wave PAW DFT in VASP 6.6.1 (a patched build, r10), at 0 K and without spin, in a neutral periodic cell, Ti₁₂Ge₄O₃₂. It has a cutoff of 600 eV, mostly the GW potentials, a correction for Pulay stress, and 6 k-points, moved a quarter of a step off Γ. The learned potential PET-MAD searched for distortions from 34 shaken starts, and PBEsol relaxed its lowest minimum. Each functional relaxed the atoms and the lattice itself, and went on downhill wherever a vibration at Γ was unstable, alone or with a strain, whose stiffness was taken from the learned potential. So only distortions with this cell's period were tried. Each other phase has its own search and relaxations, in a cell and on a k-mesh of its own. HSE06's energies are for the r²SCAN+rVV10 structures, as PBEsol's on a fine k-mesh plus the hybrid's change from it on a coarse one.", "definitions": "A formula unit is that of the undoped host, TiO₂, with its share of any added or missing atoms. Energies have no zero-point or thermal part, and no surfaces. A cell's framework is the bonds of the cations on Ti's sites, up to 1.3 times each one's mean length. The cell counts as its phase while it keeps most of the ideal framework's bonds, gains few others, and keeps roughly its shape, so it may be tilted, distorted, or rebuilt around a dopant. Coordinations are Hoppe's effective ones. Other compounds of these elements, which weren't tried, may lie lower.", "known_errors": ["Against measurements, where the first method is judged by marks that were set beforehand.", "The enthalpy from undoped rutile to anatase, brookite and α-PbO₂-type TiO₂, in r²SCAN+rVV10, PBEsol, the LDA and HSE06: 3 changes are off by 169%, 287%, 240% and 305% of their mean size (mark 50%); the sign is right in 0, 0, 0 and 0 of 3 (mark 100%). That misses.", "No superlattice has a check against measurements.", "No energy of splitting has a check against measurements.", "In four cases, finer k-meshes moved these energies by up to 1.5 meV per formula unit (6% of that difference), and HSE06's by up to 4 meV (1% of that one).", "The learned potential slightly favours polar forms. Of the first 135 cells that were searched again from another seed, two ended lower, by 1 and 4 meV per formula unit. "], "a_formula_unit_could_split_into": {"rutile TiO₂": 0.75, "rutile GeO₂": 0.25}, "its energy over the compounds into which it could split, in meV per formula unit": {"r²SCAN+rVV10": 27.0, "PBEsol": 16.5, "LDA": 18.5, "HSE06": 27.4, "methods_agree_on_the_sign": "yes"}, "each_phase_in_r²SCAN+rVV10": {"rutile": {"space_group": "Pmmm", "a_b_c_A": [4.547, 4.547, 2.928], "volume_per_formula_unit_A3": 30.27, "mean_bond_A_and_coordination": {"Ti": [1.945, 6.0], "Ge": [1.917, 6.0]}, "framework's_bonds": {"ideal": 96, "lost": 0, "new": 0}, "largest_shift_from_an_ideal_site_A": 0.06, "HSE06_gap_eV": 3.27}, "rutile TiO₂": {"space_group": "P4_2/mnm", "a_b_c_A": [4.584, 4.584, 2.951], "volume_per_formula_unit_A3": 31.0, "mean_bond_A_and_coordination": {"Ti": [1.954, 6.0]}, "framework's_bonds": {"ideal": 48, "lost": 0, "new": 0}, "largest_shift_from_an_ideal_site_A": 0.0, "HSE06_gap_eV": 3.4}, "rutile GeO₂": {"space_group": "P4_2/mnm", "a_b_c_A": [4.404, 4.404, 2.875], "volume_per_formula_unit_A3": 27.87, "mean_bond_A_and_coordination": {"Ge": [1.887, 6.0]}, "framework's_bonds": {"ideal": 48, "lost": 0, "new": 0}, "largest_shift_from_an_ideal_site_A": 0.0, "HSE06_gap_eV": 3.77}}, "run_times": ["a search with the learned potential PET-MAD, 3 runs (24 to 48 atoms): 45 to 172 s each on 16 vCPUs (AMD EPYC).", "PBEsol relaxation in VASP, 2 runs (48 atoms): 548 to 772 s each on 32 vCPUs (AMD EPYC, Intel Xeon).", "PBEsol forces on displaced atoms in VASP, 2 runs (48 atoms): 1,630 to 2,753 s each on 32 vCPUs (AMD EPYC).", "r²SCAN+rVV10 relaxation in VASP, 2 runs (48 atoms): 851 to 1,759 s each on 32 vCPUs (AMD EPYC).", "PBEsol permittivity and Born charges by perturbation theory in VASP, 2 runs (48 atoms): 2,458 to 2,524 s each on 32 vCPUs (AMD EPYC, Intel Xeon).", "r²SCAN+rVV10 forces on displaced atoms in VASP, 4 runs (48 atoms): 792 to 1,679 s each on 32 vCPUs (AMD EPYC, Intel Xeon).", "r²SCAN+rVV10 forces on a crystal that slides across the grid in VASP, 4 runs (24 to 48 atoms): 154 to 1,541 s each on 16 vCPUs (AMD EPYC, Intel Xeon).", "r²SCAN+rVV10 relaxation under constant forces in VASP (48 atoms): 1,576 s on 32 vCPUs (AMD EPYC).", "r²SCAN+rVV10 levels on a fine mesh in VASP (48 atoms): 553 s on 32 vCPUs (Intel Xeon).", "PBEsol relaxation under constant forces in VASP (48 atoms): 372 s on 32 vCPUs (AMD EPYC).", "PBEsol levels on a fine mesh in VASP, 2 runs (48 atoms): 362 to 459 s each on 32 vCPUs (AMD EPYC).", "LDA relaxation in VASP (48 atoms): 486 s on 32 vCPUs (Intel Xeon).", "LDA forces on displaced atoms in VASP, 2 runs (48 atoms): 650 to 1,856 s each on 32 vCPUs (AMD EPYC).", "LDA permittivity and Born charges by perturbation theory in VASP (48 atoms): 2,342 s on 32 vCPUs (AMD EPYC).", "LDA relaxation under constant forces in VASP (48 atoms): 327 s on 32 vCPUs (AMD EPYC).", "LDA levels on a fine mesh in VASP (48 atoms): 341 s on 32 vCPUs (AMD EPYC).", "HSE06 single point in VASP, 3 runs (24 to 48 atoms): 557 to 1,090 s each on 32 vCPUs (AMD EPYC, Intel Xeon).", "dielectric-dependent hybrid single point in VASP (48 atoms): 1,311 s on 32 vCPUs (AMD EPYC).", "PBEsol relaxation in VASP, 6 runs (24 atoms): 185 to 577 s each on 16 vCPUs (AMD EPYC, Intel Xeon).", "PBEsol forces on displaced atoms in VASP, 9 runs (24 atoms): 512 to 931 s each on 16 vCPUs (AMD EPYC, Intel Xeon).", "r²SCAN+rVV10 relaxation in VASP, 4 runs (24 atoms): 936 to 1,492 s each on 16 vCPUs (AMD EPYC, Intel Xeon).", "PBEsol permittivity and Born charges by perturbation theory in VASP, 2 runs (24 atoms): 937 to 1,226 s each on 16 vCPUs (AMD EPYC).", "r²SCAN+rVV10 forces on displaced atoms in VASP, 4 runs (24 atoms): 676 to 924 s each on 16 vCPUs (AMD EPYC, Intel Xeon).", "LDA relaxation in VASP, 2 runs (24 atoms): 311 to 877 s each on 16 vCPUs (AMD EPYC).", "LDA forces on displaced atoms in VASP, 2 runs (24 atoms): 286 to 407 s each on 16 vCPUs (AMD EPYC, Intel Xeon).", "PBEsol levels on a fine mesh in VASP, 2 runs (24 atoms): 126 to 295 s each on 16 vCPUs (AMD EPYC, Intel Xeon)."]}